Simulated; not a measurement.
{"material": "amorphous Ta₂O₅", "defect": "In in place of Ta", "method": "These results are calculated by density functional theory, in the hybrid HSE06 unless a key names another functional. The film is modelled by 6 periodic cells, with no surface, which were chosen from 8 for a low energy and a wide gap. First the learned potential PET-MAD-S 1.6 quenched them from the melt at about 70 K/ps, with springs to keep hot anions from pairing. r²SCAN then aged each by keeping whichever of over 100 local disturbances lowered it, and r²SCAN+rVV10 relaxed it to zero stress. Plain r²SCAN then relaxed its atoms once more. Each site is a random Ta atom of a cell. The film only relaxes about the defect, and isn't melted or annealed with it, so an impurity that was there during growth may be bonded otherwise. Our plane-wave PAW DFT code relaxed each charge at fixed volume and spin, first in r²SCAN (500 eV) from distorted starts and from the neighbouring charges' structures, and then in HSE06 (450 eV) from the best of those, at Γ. Spin–orbit coupling and zero-point motion are left out. Charged cells have Kumagai and Oba's correction, and vertical levels that of Gake et al., both in our own code, with the film's dielectric constants from perturbation theory in r²SCAN, at Γ in one to three of its cells.", "known_error": "In our tests, mostly on vacancies, H and main-group guests in oxides and nitrides, a site's thermodynamic level in HSE06 moved by 0.05 eV in VASP at the same structures (root mean square), by 0.2 in a cell four times as large, and by 0.2 with 60% more starts, which moved a mean of six sites by 0.1. Most hardly moved, and a few by 1 eV or more. Those starts moved HSE06's vertical levels by 0.4 eV, and formation energies in both HSE06 and r²SCAN by 0.2, apart from two sites in Si₃N₄. Where we compared them, HSE06's gaps of such cells lay from about 1.5 eV under measured ones (SiO₂ and AlN) to about 1 over (Nb₂O₅), so whether a level near an edge is in a real film's gap isn't settled.", "check_against_measurements": "In HSE06, eleven vertical levels in amorphous oxides were 0.9 eV from measured absorption, photoemission and detrapping energies (root mean square), which misses our bar of 0.6, though an absorption also has the attraction that these leave out. The error in a change was 1.2 eV, against 2.1 for predicting none. HSE06's thermodynamic levels in two silicate glasses failed against redox potentials in melts: under 80% of pairs were in order, and changes were worse than predicting none. A melt compensates each charge and these cells don't, and the errors follow the defect's charge, by about 1 eV for each unit.", "definitions": "A level is the Fermi level at which two relaxed charges are equal in energy, whatever barrier lies between them. A vertical level keeps the atoms of its first charge, and has no attraction between electron and hole. Each method's edges are its own highest filled and lowest empty levels of the same cell with nothing added. They can be tail states, and they and the film's own traps can lie on the miscoordinated atoms that a fast quench leaves. U is the level at which a charge gains an electron less that at which it loses one. It is given only at sites where every carrier is on or beside the defect, and the spin on the In changes in both steps with no bond between anions made or broken, so its mean needn't be the difference of the mean levels. A carrier counts as spread if under about half of it lies in a sphere of 15 atoms' volume. So small a cell can't hold a shallow, hydrogen-like state. A state with no unpaired electron is spin-restricted. Each method has its own state of each charge, which is the lowest that it found, except that one with a spread carrier has to be 0.7 eV lower to count, and one with a carrier trapped elsewhere 0.5 eV. Charges that weren't tried can be lower, as the film itself can trap further carriers. A bond is any contact within 0.45 Å of the covalent radii's sum that no third atom bridges at over 80°. Formation energies have the Fermi level at the method's own valence edge, and exchange atoms with tetragonal In and bcc Ta. They leave out what the glass itself gained, where undoing the defect shows a gain. If the In held all the change, its formal valence would be the charge plus 5. An atom's spin or share is that in its Voronoi cell.", "charges_tried": ["0", "−1", "−2", "−3", "−4"], "site": "1 of 6", "place_angstrom": [8.53, 0.69, 8.09], "bonds_of_the_Ta_that_was_there_in_r2scan": "O at 1.82, O at 1.85, O at 2.04, O at 2.06, O at 2.06, O at 2.17 Å", "the_host_cells_atoms_by_number_of_bonds_in_r2scan": {"O": {"2": 53, "3": 22}, "Ta": {"5": 9, "6": 20, "7": 1}}, "structure_before_relaxing_made_from_the_r2scan_host": {"lattice_angstrom": [[11.413, -0.349, -0.217], [-0.349, 11.32, 0.13], [-0.217, 0.13, 11.125]], "positions_angstrom": {"O1": [8.39, 8.03, 9.64], "O2": [5.21, 3.06, 1.51], "O3": [7.69, 10.3, 8.72], "O4": [4.25, 1.83, 8.13], "O5": [6.27, 1.08, 4.28], "O6": [5.85, 6.81, 9.1], "O7": [4.13, 5.44, 6.31], "O8": [10.69, 1.02, 4.06], "O9": [8.63, 0.53, 6.04], "O10": [5.92, 9.08, 10.5], "O11": [3.2, 9.25, 10.87], "O12": [-0.06, 3.34, 7.17], "O13": [9.57, 10.36, 0.02], "O14": [6.86, 10.73, 1.04], "O15": [0.57, 10.47, 2.25], "O16": [1.5, 1.7, 1.94], "O17": [8.65, 8.27, 1.44], "O18": [6.28, 3.87, 9.94], "O19": [6.14, 5.51, 0.68], "O20": [3.11, 7.39, 8.04], "O21": [9.28, 5.94, 2.8], "O22": [1.87, -0.03, 10.65], "O23": [9.98, 3.54, 9.46], "O24": [7.25, 4.32, 3.04], "O25": [9.88, 3.52, 2.8], "O26": [8.43, 2.85, 4.96], "O27": [3.79, 1.83, 3.54], "O28": [4.26, 0.06, 5.82], "O29": [0.79, 9.4, 8.11], "O30": [2.76, 4.32, 2.14], "O31": [4.85, 0.27, 10.2], "O32": [7.99, 2.65, 7.74], "O33": [5.07, 8.6, 1.82], "O34": [8.62, 4.3, 0.26], "O35": [10.56, 4.83, 5.13], "O36": [10.38, 7.06, 7.51], "O37": [-0.1, 9.56, 10.89], "O38": [4.64, -0.11, 1.82], "O39": [7.36, 7.9, 7.12], "O40": [9.51, 7.58, 5.26], "O41": [2.03, 5.76, 4.74], "O42": [10.84, 8.05, 3.03], "O43": [1.51, 5.67, 7.2], "O44": [3.31, 2.27, -0.01], "O45": [3.38, 6.04, 10.67], "O46": [-0.06, 10.22, 5.11], "O47": [5.37, 9.81, 4.08], "O48": [7.79, 2.05, 1.37], "O49": [1.08, 4.5, 9.56], "O50": [0.58, 5.94, 2.25], "O51": [5.66, 3.14, 6.14], "O52": [4.26, 6.37, 3.05], "O53": [8.23, 5.36, 8.29], "O54": [10.3, 0.76, 1.53], "O55": [6.51, 0.71, 7.27], "O56": [1.75, 1.97, 8.68], "O57": [1.31, 8.18, 5.63], "O58": [0.87, 3.44, 4.14], "O59": [4.16, 7.89, 5.22], "O60": [0.0, 1.75, 10.65], "O61": [-0.08, 3.71, 1.16], "O62": [7.08, 7.5, 3.71], "O63": [2.76, 10.75, 8.67], "O64": [1.24, 7.51, 9.92], "O65": [10.34, 6.47, 0.13], "O66": [8.16, 1.45, 9.95], "O67": [2.15, 7.98, 2.87], "O68": [8.76, 9.84, 3.85], "O69": [7.89, 5.47, 5.55], "O70": [9.85, 9.88, 6.76], "O71": [5.2, 9.53, 7.87], "O72": [10.32, 0.97, 8.2], "O73": [2.59, 10.44, 4.03], "O74": [3.85, 4.58, 8.75], "O75": [2.52, 3.27, 6.22], "Ta76": [1.1, 9.34, 3.69], "Ta77": [3.37, 2.61, 1.91], "Ta78": [4.61, 0.02, 3.74], "Ta79": [1.64, 9.44, 9.86], "Ta80": [-0.04, 2.52, 2.77], "Ta81": [3.16, 1.22, 9.7], "Ta82": [8.88, 4.51, 4.22], "Ta83": [5.29, 7.96, 3.55], "Ta84": [5.01, 10.03, 0.52], "Ta85": [5.13, 5.49, 10.12], "Ta86": [-0.27, 8.85, 6.7], "Ta87": [9.63, 10.88, 5.09], "Ta88": [9.72, 8.22, -0.1], "Ta89": [4.08, 3.7, 7.03], "Ta90": [6.92, 3.82, 1.33], "Ta91": [2.92, 6.97, 6.23], "Ta92": [0.11, 2.85, 9.08], "Ta93": [0.8, 4.33, 5.88], "Ta94": [10.36, 4.92, 1.32], "Ta95": [4.39, 11.24, 7.65], "Ta96": [8.16, 3.8, 9.28], "Ta97": [2.38, 6.06, 2.94], "Ta98": [8.63, 6.63, 6.84], "Ta99": [8.56, 0.57, 0.56], "Ta100": [6.61, 8.67, 8.83], "Ta101": [0.32, 0.05, 0.55], "Ta102": [9.0, 7.9, 3.32], "Ta103": [2.12, 6.02, 9.21], "Ta104": [7.01, 1.89, 5.72], "In105": [8.53, 0.69, 8.09]}}, "gap_in_hse06_ev": 4.85, "gap_in_r2scan_ev": 3.75, "levels": [{"charges": "0/−1", "above_valence_edge_in_hse06_ev": 2.16, "below_conduction_edge_in_hse06_ev": 2.7, "above_valence_edge_in_r2scan_ev": 1.24, "notes_on_hse06": ["Here the spin changes on the atoms beside the In, and hardly on the In itself."]}, {"charges": "−1/−2", "above_valence_edge_in_hse06_ev": 1.56, "below_conduction_edge_in_hse06_ev": 3.29, "above_valence_edge_in_r2scan_ev": 0.84, "notes_on_hse06": ["Here the spin changes on the atoms beside the In, and hardly on the In itself."]}, {"charges": "−2/−3", "above_valence_edge_in_hse06_ev": 4.8, "below_conduction_edge_in_hse06_ev": 0.05, "above_valence_edge_in_r2scan_ev": 3.97}, {"charges": "−3/−4", "above_valence_edge_in_hse06_ev": 3.24, "below_conduction_edge_in_hse06_ev": 1.61, "above_valence_edge_in_r2scan_ev": 2.55}, {"charges": "0/−2", "above_valence_edge_in_hse06_ev": 1.86, "below_conduction_edge_in_hse06_ev": 2.99, "above_valence_edge_in_r2scan_ev": 1.04}, {"charges": "−2/−4", "above_valence_edge_in_hse06_ev": 4.02, "below_conduction_edge_in_hse06_ev": 0.83, "above_valence_edge_in_r2scan_ev": 3.26}], "vertical_levels": [{"from_charge": "−1", "to_charge": "−2", "above_valence_edge_in_hse06_ev": 3.29, "below_conduction_edge_in_hse06_ev": 1.56}, {"from_charge": "−3", "to_charge": "−2", "above_valence_edge_in_hse06_ev": 3.54, "below_conduction_edge_in_hse06_ev": 1.31}, {"from_charge": "−4", "to_charge": "−3", "above_valence_edge_in_hse06_ev": 1.74, "below_conduction_edge_in_hse06_ev": 3.11}], "u_by_charge_in_hse06_ev": {"−3": -1.56}, "states_in_hse06": [{"charge": "0", "unpaired_electrons": 0, "carriers": "on or beside the defect", "lowest_of_the_charges_tried_at_fermi_levels": "below 1.86 eV", "formation_energy_in_r2scan_ev": 7.37, "bonds_of_the_added_In": "O at 1.97, O at 2.13, O at 2.16, O at 2.20, O at 2.24, O at 2.36 Å", "new_bonds_between_anions": ["O60–O72 at 1.45 Å"], "unpaired_electrons_tried_in_either_method": [0, 2], "starts": {"HSE06": 2, "r²SCAN": 17}, "largest_force_ev_per_angstrom": 0.027, "relaxed_positions_of_atoms_that_moved_over_0.15_angstrom": {"O2": [5.27, 2.99, 1.67], "O3": [7.55, 10.25, 8.95], "O10": [5.72, 8.96, 10.52], "O11": [3.07, 9.41, 10.95], "O13": [9.55, 10.33, 0.17], "O14": [6.82, 10.77, 0.89], "O16": [1.45, 1.67, 1.75], "O22": [1.74, 0.15, 10.61], "O27": [3.67, 1.76, 3.59], "O44": [3.48, 2.23, 0.03], "O49": [1.06, 4.73, 9.63], "O54": [10.36, 0.87, 1.38], "O56": [1.81, 2.28, 8.88], "O60": [-0.48, 1.63, 10.23], "O66": [8.16, 1.61, 9.98], "O72": [10.72, 0.85, 8.65], "Ta92": [0.16, 3.16, 9.06], "Ta96": [8.12, 3.69, 9.17], "Ta103": [2.19, 6.18, 9.2], "In105": [8.66, 0.58, 8.06]}}, {"charge": "−1", "unpaired_electrons": 1, "carriers": "on or beside the defect", "formation_energy_in_r2scan_ev": 8.61, "correction_included_in_hse06_ev": 0.1, "bonds_of_the_added_In": "O at 1.97, O at 2.08, O at 2.17, O at 2.20, O at 2.21, O at 2.27 Å", "atoms_with_most_spin": [{"atom": "O72", "spin": 0.84, "from_the_added_atom_angstrom": 2.1, "bonds": "Ta at 2.06, In at 2.08 Å"}, {"atom": "O60", "spin": 0.15, "from_the_added_atom_angstrom": 3.5, "bonds": "Ta at 1.93, Ta at 1.93 Å"}], "other_minima": [{"uncorrected_energy_over_this_in_hse06_ev": 0.56, "unpaired_electrons": 1}], "unpaired_electrons_tried_in_either_method": [1], "starts": {"HSE06": 3, "r²SCAN": 11}, "largest_force_ev_per_angstrom": 0.026, "relaxed_positions_of_atoms_that_moved_over_0.15_angstrom": {"O3": [7.57, 10.22, 8.93], "O9": [8.63, 0.53, 5.89], "O10": [5.77, 8.94, 10.53], "O49": [1.09, 4.64, 9.64], "O56": [1.85, 2.22, 8.8], "O60": [-0.17, 1.69, 10.49], "O66": [8.22, 1.6, 10.0], "O72": [10.62, 1.0, 8.13], "Ta92": [0.15, 3.01, 9.12]}}, {"charge": "−2", "unpaired_electrons": 0, "lowest_of_the_charges_tried_at_fermi_levels": "above 1.86 eV and below 4.02 eV", "formation_energy_in_r2scan_ev": 9.44, "correction_included_in_hse06_ev": 0.31, "bonds_of_the_added_In": "O at 1.97, O at 1.99, O at 2.21, O at 2.23, O at 2.23, O at 2.27 Å", "unpaired_electrons_tried_in_either_method": [0], "starts": {"HSE06": 2, "r²SCAN": 12}, "largest_force_ev_per_angstrom": 0.015, "relaxed_positions_of_atoms_that_moved_over_0.15_angstrom": {"O3": [7.54, 10.2, 8.9], "O9": [8.57, 0.49, 5.86], "O10": [5.77, 8.92, 10.53], "O66": [8.2, 1.58, 10.03], "O72": [10.52, 1.01, 8.07]}}, {"charge": "−3", "unpaired_electrons": 1, "carriers": "on or beside the defect", "formation_energy_in_r2scan_ev": 13.41, "correction_included_in_hse06_ev": 0.45, "bonds_of_the_added_In": "O at 2.03, O at 2.13, O at 2.35, O at 2.37 Å", "atoms_with_most_spin": [{"atom": "In105", "spin": 0.45}], "other_minima": [{"uncorrected_energy_over_this_in_hse06_ev": -0.34, "unpaired_electrons": 1, "carriers": "some trapped elsewhere in the film"}], "unpaired_electrons_tried_in_either_method": [1], "starts": {"HSE06": 2, "r²SCAN": 15}, "largest_force_ev_per_angstrom": 0.027, "relaxed_positions_of_atoms_that_moved_over_0.15_angstrom": {"O2": [5.23, 3.3, 1.43], "O3": [7.53, 10.22, 8.82], "O6": [5.91, 6.69, 9.01], "O8": [10.73, 0.88, 3.78], "O9": [8.57, 0.41, 5.58], "O10": [5.74, 8.91, 10.46], "O11": [3.06, 9.31, 10.92], "O12": [-0.02, 3.14, 7.3], "O13": [9.38, 10.33, 0.09], "O14": [6.77, 10.75, 0.91], "O15": [0.56, 10.72, 1.81], "O16": [1.66, 1.99, 2.28], "O17": [8.4, 8.11, 1.41], "O19": [6.27, 5.56, 0.61], "O22": [1.77, 0.0, 10.45], "O23": [9.97, 3.34, 9.39], "O27": [3.96, 1.95, 3.47], "O28": [4.08, -0.05, 5.75], "O30": [2.77, 4.5, 2.13], "O32": [7.88, 2.67, 7.52], "O34": [8.7, 4.38, 0.46], "O35": [10.49, 4.79, 5.39], "O37": [-0.24, 9.59, 10.68], "O42": [10.7, 8.28, 2.56], "O43": [1.57, 5.53, 7.3], "O44": [3.43, 2.09, 0.12], "O46": [-0.03, 10.03, 4.85], "O48": [7.71, 2.06, 1.49], "O49": [1.08, 4.57, 9.73], "O50": [0.53, 6.03, 2.45], "O51": [5.58, 3.02, 6.13], "O53": [8.38, 5.28, 8.22], "O54": [10.31, 1.0, 1.2], "O55": [6.44, 0.53, 7.09], "O56": [1.97, 2.19, 8.72], "O57": [1.36, 7.99, 5.87], "O58": [0.68, 3.43, 4.3], "O60": [0.58, 2.13, 11.03], "O61": [-0.02, 3.89, 1.22], "O66": [8.07, 1.64, 10.02], "O68": [8.68, 9.82, 3.63], "O70": [10.02, 10.08, 6.62], "O71": [5.12, 9.4, 7.79], "O72": [10.86, 0.56, 9.11], "O73": [2.41, 10.64, 3.82], "Ta76": [0.97, 9.59, 3.22], "Ta77": [3.44, 2.78, 1.91], "Ta86": [-0.19, 8.82, 6.57], "Ta87": [9.6, 10.83, 4.86], "Ta92": [0.26, 2.86, 9.32], "Ta93": [0.76, 4.21, 6.03], "Ta95": [4.38, 11.13, 7.54], "Ta96": [8.14, 3.53, 9.06], "Ta99": [8.44, 0.67, 0.5], "Ta101": [0.12, 0.22, 0.08], "In105": [9.17, 0.23, 7.86]}}, {"charge": "−4", "unpaired_electrons": 0, "carriers": "on or beside the defect", "lowest_of_the_charges_tried_at_fermi_levels": "above 4.02 eV", "formation_energy_in_r2scan_ev": 15.96, "correction_included_in_hse06_ev": 0.64, "bonds_of_the_added_In": "O at 2.19, O at 2.27, Ta at 3.00 Å", "unpaired_electrons_tried_in_either_method": [0, 2], "starts": {"HSE06": 1, "r²SCAN": 34}, "largest_force_ev_per_angstrom": 0.04, "relaxed_positions_of_atoms_that_moved_over_0.15_angstrom": {"O1": [8.41, 8.19, 9.75], "O2": [5.36, 2.97, 1.68], "O3": [7.7, 12.16, 10.29], "O6": [5.78, 6.96, 9.09], "O8": [10.75, 0.92, 3.88], "O9": [8.58, 0.35, 5.69], "O10": [6.0, 9.36, 10.42], "O12": [-0.09, 3.1, 7.24], "O13": [9.47, 10.19, 0.32], "O14": [6.69, 10.67, 1.35], "O15": [0.7, 10.7, 1.78], "O16": [1.68, 1.95, 2.22], "O17": [8.36, 7.95, 1.38], "O18": [5.86, 4.27, 8.5], "O19": [6.01, 5.05, 0.23], "O21": [9.49, 6.02, 2.99], "O22": [1.78, 0.0, 10.43], "O23": [9.69, 3.19, 9.38], "O24": [7.38, 4.4, 2.94], "O25": [10.0, 3.59, 2.91], "O28": [4.08, -0.11, 5.79], "O29": [0.88, 9.44, 7.99], "O30": [2.9, 4.43, 2.15], "O31": [4.79, 0.32, 10.33], "O32": [7.89, 2.5, 7.51], "O34": [8.71, 4.65, 0.66], "O35": [10.5, 4.75, 5.35], "O36": [10.5, 7.14, 7.4], "O37": [-0.21, 9.6, 10.66], "O39": [7.56, 7.94, 7.19], "O40": [9.61, 7.71, 5.15], "O42": [10.67, 8.33, 2.3], "O45": [3.3, 6.08, 10.54], "O46": [-0.06, 9.96, 4.74], "O47": [5.22, 9.8, 4.06], "O48": [7.99, 1.98, 1.62], "O49": [0.77, 4.57, 9.61], "O50": [0.67, 6.02, 2.36], "O51": [5.61, 2.95, 6.02], "O53": [8.42, 5.39, 8.19], "O54": [10.45, 0.89, 1.29], "O55": [6.44, 0.54, 7.17], "O57": [1.41, 8.04, 5.75], "O58": [0.81, 3.39, 4.3], "O60": [0.52, 2.11, 10.94], "O65": [10.51, 6.48, 0.13], "O66": [7.03, 3.14, 10.45], "O68": [8.75, 9.84, 3.61], "O69": [7.91, 5.6, 5.45], "O70": [10.18, 10.1, 6.6], "O72": [10.64, 0.52, 9.13], "O73": [2.4, 10.56, 3.88], "O74": [3.45, 4.49, 8.78], "Ta76": [1.01, 9.54, 3.18], "Ta77": [3.5, 2.7, 1.94], "Ta85": [4.95, 5.45, 9.78], "Ta86": [-0.12, 8.85, 6.53], "Ta87": [9.61, 10.85, 4.92], "Ta88": [9.73, 8.18, 0.1], "Ta89": [4.22, 3.67, 7.1], "Ta90": [7.09, 3.61, 1.2], "Ta92": [0.01, 2.79, 9.23], "Ta93": [0.74, 4.2, 6.0], "Ta96": [7.91, 3.65, 8.89], "Ta99": [8.5, 0.37, 0.75], "Ta101": [0.16, 0.2, 0.09], "Ta103": [1.95, 5.96, 9.17], "Ta104": [7.05, 1.7, 5.76], "In105": [8.76, -0.31, 8.34]}}]}